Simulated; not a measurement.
{"material": "Al(001) on B-ended AlB₂(0001) (aluminium diboride structure)", "family": "metal films on borides", "design": {"metal": "Al(001)", "substrate": "AlB2(0001):B"}, "interface": "Al(001) on B-ended AlB₂(0001) (aluminium diboride structure)", "metal_structure": "fcc", "model": "A clean film on a clean face, at 0 K. It is strained to a common cell with at least six of its atoms to a layer, and never to a smaller one or a multiple of that, even where the two lattices match, so it usually meets the face at many different sites. The work of adhesion is the work to part them, or twice the metal's surface energy if that is less. The contact angle follows from it by the Young–Dupré equation.", "method": "r²SCAN+rVV10 with PAW at 450 eV, in the DFT code. The learned potential PET-MAD searched for the face's reconstruction and the film's placing, and DFT relaxed the lowest that it found, with the ceramic's lower half held and the film's outer layers rigid. There is no dipole correction. Each material's crystal and surface energy, and an insulator's band edges, were calculated once beforehand, and aren't among this design's timed runs.", "check_against_measurements": {"summary": "The work of adhesion was compared with published wetting, mostly read at second hand (Samsonov 1973, Passerone 2006 and 2007, and others). Nearly all is of liquid drops, whose works were divided by 0.78, the median ratio of the liquids' measured tensions to the calculated surface energies. On 18 pairs, changes were 1.21 J/m² off, against 1.36 for predicting none. All 18 were calculated to wet fully, though 13 were measured at over 90°, perhaps on oxidised faces. Each value is then twice the metal's surface energy, whatever the substrate. With one disputed pair, Cu on TiB₂, the method is no better than predicting no change. The height is unchecked. Those pairs are all on TiB₂, ZrB₂ and HfB₂, so the other borides are unchecked, as are films of Sb, Bi and compounds.", "properties": {"work of adhesion": {"bar": "missed, with an error in a change of 1.21 J/m² where at most 0.45 was allowed, and 55% of signs right where 80% were needed", "least_change_taken_as_resolved": "1.3 J/m²"}}}, "known_limit": "The work to part is the strained film's, while the metal's surface energy is the unstrained one. The contact angle, the cap on the work of adhesion and any interface energy therefore mix the two, and may be biased where the strain changes the film's area by over 5%, as it does in this cell. The size of that bias wasn't calculated.", "warnings": ["This face's ending names its highest atoms, or an ionic crystal's highest cation, which needn't make up its whole outer plane."], "work_of_adhesion_J_per_m2": 2.39, "work_to_part_J_per_m2": 2.86, "work_to_part_before_sides_relax_J_per_m2": 3.06, "work_to_part_by_PET_MAD_J_per_m2": 2.48, "given_back_as_sides_relax_J_per_m2": {"film": 0.07, "ceramic": 0.12}, "contact_angle_degrees": 0, "metal_surface_energy_J_per_m2": 1.2, "ceramic_surface_energy_mean_of_both_faces_J_per_m2": 1.58, "first_layer_above_highest_ceramic_atom_angstrom": 1.85, "first_layer_to_nearest_ceramic_atom": {"Al–B": {"least_angstrom": 2.1, "mean_angstrom": 2.16, "film_atoms": 11, "film_atoms_near_the_least": 11, "near_means_within_angstrom": 0.35}, "Al–Al": {"least_angstrom": 3.2, "mean_angstrom": 3.59, "film_atoms": 11, "film_atoms_near_the_least": 3, "near_means_within_angstrom": 0.35}}, "in_the_top_angstrom_of_a_cell_of_the_bare_face": "2 B", "area_angstrom2": 93.1, "film_principal_strains": [0.0612, 0.0026], "angle_as_laid_between_film_shortest_in_plane_bond_and_face_shortest_repeat_degrees": 13.9, "k_mesh": [3, 3, 1], "crystals": ["AlB₂ is indexed in P6/mmm, with a = 2.994 Å, c = 3.259 Å, as DFT relaxed it. It started from the Materials Project's entry mp-944, which PET-MAD relaxed first."], "structure_relaxed_by_PET_MAD": {"cell_angstrom": [[-4.49, 7.777, 0.0], [-7.484, -7.777, 0.0], [0.0, 0.0, 26.958]], "elements": ["B", "B", "B", "B", "B", "B", "B", "B", "B", "B", "B", "B", "B", "B", "B", "B", "B", "B", "B", "B", "B", "B", "B", "B", "Al", "Al", "Al", "Al", "Al", "Al", "Al", "Al", "Al", "Al", "Al", "Al", "B", "B", "B", "B", "B", "B", "B", "B", "B", "B", "B", "B", "B", "B", "B", "B", "B", "B", "B", "B", "B", "B", "B", "B", "Al", "Al", "Al", "Al", "Al", "Al", "Al", "Al", "Al", "Al", "Al", "Al", "B", "B", "B", "B", "B", "B", "B", "B", "B", "B", "B", "B", "B", "B", "B", "B", "B", "B", "B", "B", "B", "B", "B", "B", "Al", "Al", "Al", "Al", "Al", "Al", "Al", "Al", "Al", "Al", "Al", "Al", "Al", "Al", "Al", "Al", "Al", "Al", "Al", "Al", "Al", "Al", "Al", "Al", "Al", "Al", "Al", "Al", "Al", "Al", "Al", "Al", "Al", "Al", "Al", "Al", "Al", "Al", "Al", "Al", "Al", "Al", "Al", "Al", "Al", "Al", "Al", "Al", "Al", "Al", "Al", "Al", "Al", "Al", "Al", "Al"], "positions_angstrom": [[-7.484, -0.875, 13.776], [-5.98, 1.721, 13.64], [-4.508, 4.313, 13.692], [-5.975, -3.458, 13.724], [-4.474, -0.87, 13.79], [-2.991, 1.719, 13.666], [-8.972, -3.466, 13.793], [-8.989, 1.741, 13.709], [-7.484, 4.306, 13.661], [-1.492, -0.854, 13.747], [-7.49, -6.062, 13.759], [-10.463, -0.876, 13.724], [-8.979, -1.732, 13.665], [-7.489, 0.861, 13.792], [-5.996, 3.445, 13.721], [-7.464, -4.323, 13.686], [-5.987, -1.734, 13.648], [-4.484, 0.864, 13.771], [-2.997, 3.456, 13.791], [-10.472, 0.843, 13.751], [-4.489, -4.318, 13.654], [-2.976, -1.753, 13.713], [-1.505, 0.864, 13.723], [-4.478, 6.051, 13.758], [-8.986, 0.002, 12.17], [-7.481, 2.58, 12.172], [-5.984, 5.19, 12.173], [-7.499, -2.594, 12.175], [-5.987, -0.004, 12.185], [-4.475, 2.591, 12.174], [-10.487, -2.598, 12.18], [-5.992, -5.195, 12.174], [-4.494, -2.584, 12.173], [-2.988, -0.009, 12.168], [-8.973, -5.184, 12.181], [-11.975, -0.003, 12.149], [-7.478, -0.867, 10.532], [-5.983, 1.727, 10.511], [-4.486, 4.317, 10.521], [-5.983, -3.461, 10.517], [-4.489, -0.868, 10.525], [-2.992, 1.726, 10.51], [-8.976, -3.46, 10.531], [-8.975, 1.726, 10.521], [-7.48, 4.318, 10.514], [-1.494, -0.869, 10.519], [-7.481, -6.05, 10.52], [-10.469, -0.869, 10.528], [-8.973, -1.733, 10.509], [-7.477, 0.862, 10.525], [-5.982, 3.454, 10.517], [-7.479, -4.324, 10.519], [-5.982, -1.734, 10.512], [-4.488, 0.861, 10.532], [-2.989, 3.453, 10.53], [-10.471, 0.862, 10.519], [-4.485, -4.324, 10.513], [-2.991, -1.732, 10.521], [-1.496, 0.862, 10.528], [-4.484, 6.044, 10.52], [-8.981, 0.0, 8.888], [-7.484, 2.592, 8.888], [-5.987, 5.185, 8.888], [-7.484, -2.592, 8.888], [-5.987, -0.0, 8.888], [-4.49, 2.592, 8.888], [-2.994, 5.185, 8.888], [-5.987, -5.185, 8.888], [-4.49, -2.592, 8.888], [-2.994, 0.0, 8.888], [-1.497, 2.592, 8.888], [0.0, 0.0, 8.888], [-7.482, -0.864, 7.261], [-5.985, 1.728, 7.261], [-4.488, 4.321, 7.261], [-5.985, -3.456, 7.261], [-4.488, -0.864, 7.261], [-2.992, 1.728, 7.261], [-8.979, -3.456, 7.261], [-8.979, 1.728, 7.261], [-7.482, 4.321, 7.261], [-1.495, -0.864, 7.261], [-7.482, -6.049, 7.261], [-10.476, -0.864, 7.261], [-8.979, -1.728, 7.26], [-7.482, 0.865, 7.26], [-5.985, 3.457, 7.26], [-7.482, -4.32, 7.26], [-5.985, -1.728, 7.26], [-4.488, 0.865, 7.26], [-2.992, 3.457, 7.26], [-10.475, 0.865, 7.26], [-4.488, -4.32, 7.26], [-2.992, -1.728, 7.26], [-1.495, 0.865, 7.26], [-4.488, 6.05, 7.26], [-8.97, -0.005, 5.5], [-7.474, 2.587, 5.5], [-5.977, 5.18, 5.5], [-7.474, -2.598, 5.5], [-5.977, -0.005, 5.5], [-4.48, 2.587, 5.5], [-10.467, -2.598, 5.5], [-5.977, -5.19, 5.5], [-4.48, -2.598, 5.5], [-2.983, -0.005, 5.5], [-8.97, -5.19, 5.5], [-11.964, -0.005, 5.5], [-14.884, -0.649, 15.576], [-10.204, 6.375, 15.713], [-9.63, 3.535, 15.694], [-12.52, 2.886, 15.672], [-15.336, 2.127, 15.72], [-18.191, 1.426, 15.71], [-13.047, 5.676, 15.713], [-15.85, 4.913, 15.656], [-14.26, -3.506, 15.686], [-13.516, 8.456, 15.589], [-11.965, 0.001, 15.401], [-13.114, -1.747, 17.456], [-15.963, -2.456, 17.498], [-7.925, 2.484, 17.498], [-10.774, 1.769, 17.464], [-13.604, 1.042, 17.464], [-16.494, 0.362, 17.539], [-11.347, 4.61, 17.51], [-14.189, 3.904, 17.556], [-17.033, 3.198, 17.508], [-11.885, 7.446, 17.54], [-14.776, 6.759, 17.458], [-14.8, -0.688, 19.463], [-10.173, 6.383, 19.463], [-9.629, 3.555, 19.463], [-12.486, 2.848, 19.463], [-15.344, 2.141, 19.463], [-18.201, 1.434, 19.463], [-13.031, 5.676, 19.463], [-15.888, 4.969, 19.463], [-14.255, -3.516, 19.463], [-13.575, 8.504, 19.463], [-11.942, 0.02, 19.463], [-13.099, -1.748, 21.458], [-15.956, -2.455, 21.458], [-7.928, 2.494, 21.458], [-10.786, 1.787, 21.458], [-13.643, 1.08, 21.458], [-16.5, 0.373, 21.458], [-11.33, 4.615, 21.458], [-14.187, 3.908, 21.458], [-17.045, 3.201, 21.458], [-11.874, 7.443, 21.458], [-14.732, 6.736, 21.458]]}, "structure_relaxed_by_DFT": {"cell_angstrom": [[-4.49, 7.777, 0.0], [-7.484, -7.777, 0.0], [0.0, 0.0, 26.958]], "elements": ["B", "B", "B", "B", "B", "B", "B", "B", "B", "B", "B", "B", "B", "B", "B", "B", "B", "B", "B", "B", "B", "B", "B", "B", "Al", "Al", "Al", "Al", "Al", "Al", "Al", "Al", "Al", "Al", "Al", "Al", "B", "B", "B", "B", "B", "B", "B", "B", "B", "B", "B", "B", "B", "B", "B", "B", "B", "B", "B", "B", "B", "B", "B", "B", "Al", "Al", "Al", "Al", "Al", "Al", "Al", "Al", "Al", "Al", "Al", "Al", "B", "B", "B", "B", "B", "B", "B", "B", "B", "B", "B", "B", "B", "B", "B", "B", "B", "B", "B", "B", "B", "B", "B", "B", "Al", "Al", "Al", "Al", "Al", "Al", "Al", "Al", "Al", "Al", "Al", "Al", "Al", "Al", "Al", "Al", "Al", "Al", "Al", "Al", "Al", "Al", "Al", "Al", "Al", "Al", "Al", "Al", "Al", "Al", "Al", "Al", "Al", "Al", "Al", "Al", "Al", "Al", "Al", "Al", "Al", "Al", "Al", "Al", "Al", "Al", "Al", "Al", "Al", "Al", "Al", "Al", "Al", "Al", "Al", "Al"], "positions_angstrom": [[-7.495, -0.867, 13.771], [-5.978, 1.717, 13.639], [-4.512, 4.312, 13.697], [-5.982, -3.456, 13.702], [-4.481, -0.875, 13.77], [-2.988, 1.715, 13.679], [-8.982, -3.464, 13.783], [-8.994, 1.747, 13.697], [-7.486, 4.299, 13.635], [-1.496, -0.866, 13.739], [-7.492, -6.064, 13.75], [-10.479, -0.867, 13.723], [-8.99, -1.727, 13.675], [-7.492, 0.864, 13.768], [-5.997, 3.441, 13.7], [-7.47, -4.323, 13.69], [-5.998, -1.732, 13.648], [-4.481, 0.855, 13.771], [-2.998, 3.455, 13.784], [-10.478, 0.852, 13.742], [-4.495, -4.314, 13.628], [-2.98, -1.762, 13.704], [-1.498, 0.853, 13.727], [-4.485, 6.052, 13.746], [-8.984, -0.001, 12.199], [-7.48, 2.572, 12.193], [-5.982, 5.186, 12.195], [-7.505, -2.595, 12.212], [-5.988, -0.007, 12.218], [-4.472, 2.587, 12.212], [-10.486, -2.603, 12.214], [-5.998, -5.196, 12.196], [-4.498, -2.582, 12.195], [-2.993, -0.009, 12.199], [-8.978, -5.183, 12.217], [-11.975, -0.004, 12.174], [-7.482, -0.868, 10.54], [-5.989, 1.727, 10.524], [-4.49, 4.319, 10.533], [-5.988, -3.459, 10.53], [-4.492, -0.867, 10.528], [-2.997, 1.727, 10.527], [-8.981, -3.459, 10.541], [-8.981, 1.726, 10.527], [-7.485, 4.319, 10.52], [-1.497, -0.867, 10.526], [-7.485, -6.05, 10.527], [-10.474, -0.869, 10.536], [-8.977, -1.732, 10.526], [-7.482, 0.862, 10.528], [-5.985, 3.454, 10.529], [-7.483, -4.324, 10.532], [-5.984, -1.732, 10.524], [-4.492, 0.864, 10.541], [-2.992, 3.454, 10.54], [-10.477, 0.863, 10.526], [-4.488, -4.324, 10.519], [-2.992, -1.731, 10.528], [-1.5, 0.864, 10.537], [-4.488, 6.046, 10.526], [-8.981, 0.0, 8.888], [-7.484, 2.592, 8.888], [-5.987, 5.185, 8.888], [-7.484, -2.592, 8.888], [-5.987, 0.0, 8.888], [-4.49, 2.592, 8.888], [-2.994, 5.185, 8.888], [-5.987, -5.185, 8.888], [-4.49, -2.592, 8.888], [-2.994, 0.0, 8.888], [-1.497, 2.592, 8.888], [0.0, 0.0, 8.888], [-7.482, -0.864, 7.261], [-5.985, 1.728, 7.261], [-4.488, 4.321, 7.261], [-5.985, -3.456, 7.261], [-4.488, -0.864, 7.261], [-2.992, 1.728, 7.261], [-8.979, -3.456, 7.261], [-8.979, 1.728, 7.261], [-7.482, 4.321, 7.261], [-1.495, -0.864, 7.261], [-7.482, -6.049, 7.261], [-10.476, -0.864, 7.261], [-8.979, -1.728, 7.26], [-7.482, 0.865, 7.26], [-5.985, 3.457, 7.26], [-7.482, -4.32, 7.26], [-5.985, -1.728, 7.26], [-4.488, 0.865, 7.26], [-2.992, 3.457, 7.26], [-10.475, 0.865, 7.26], [-4.488, -4.32, 7.26], [-2.992, -1.728, 7.26], [-1.495, 0.865, 7.26], [-4.488, 6.05, 7.26], [-8.97, -0.005, 5.5], [-7.474, 2.587, 5.5], [-5.977, 5.18, 5.5], [-7.474, -2.598, 5.5], [-5.977, -0.005, 5.5], [-4.48, 2.587, 5.5], [-10.467, -2.598, 5.5], [-5.977, -5.19, 5.5], [-4.48, -2.598, 5.5], [-2.983, -0.005, 5.5], [-8.97, -5.19, 5.5], [-11.964, -0.005, 5.5], [-14.892, -0.622, 15.56], [-10.204, 6.357, 15.717], [-9.638, 3.515, 15.668], [-12.543, 2.858, 15.671], [-15.385, 2.155, 15.719], [-18.187, 1.454, 15.713], [-12.998, 5.651, 15.71], [-15.826, 4.943, 15.654], [-14.243, -3.474, 15.656], [-13.51, 8.437, 15.573], [-11.96, 0.005, 15.373], [-13.094, -1.709, 17.467], [-15.943, -2.456, 17.521], [-7.944, 2.494, 17.522], [-10.796, 1.742, 17.473], [-13.614, 1.05, 17.487], [-16.498, 0.364, 17.559], [-11.327, 4.582, 17.555], [-14.191, 3.906, 17.575], [-17.056, 3.232, 17.553], [-11.886, 7.449, 17.557], [-14.769, 6.758, 17.483], [-14.802, -0.691, 19.447], [-10.176, 6.379, 19.447], [-9.632, 3.551, 19.447], [-12.489, 2.844, 19.447], [-15.347, 2.137, 19.447], [-18.204, 1.43, 19.447], [-13.034, 5.672, 19.447], [-15.891, 4.965, 19.447], [-14.258, -3.519, 19.447], [-13.578, 8.5, 19.447], [-11.945, 0.016, 19.447], [-13.102, -1.752, 21.442], [-15.959, -2.459, 21.442], [-7.931, 2.491, 21.442], [-10.788, 1.784, 21.442], [-13.646, 1.077, 21.442], [-16.503, 0.37, 21.442], [-11.333, 4.612, 21.442], [-14.19, 3.905, 21.442], [-17.048, 3.198, 21.442], [-11.877, 7.44, 21.442], [-14.734, 6.733, 21.442]]}, "work_of_adhesion_is_capped": "The calculated work to part is larger than the metal's own work of cohesion, so the work of adhesion is the latter. The work to part is the interface's, and a margin of under about 0.1 J/m² doesn't settle which would break first.", "run_times": ["search of a film's placings with PET-MAD (152 atoms): 99 s on 16 vCPUs (AMD EPYC).", "r²SCAN+rVV10 relaxation of a slab, 5 runs (44 to 152 atoms): 25 to 112 s each on 16 vCPUs (AMD EPYC, Intel Xeon)."]}